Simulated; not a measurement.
{"formula": "NbI5", "space_group": "P-1", "property": "relaxed structure and ground state", "method": {"name": "r²SCAN+D4", "program": "dft", "in_general": "The crystal is relaxed with density functional theory in a plane-wave PAW code, using r²SCAN+D4, with spin. That is r²SCAN, a meta-GGA functional, with the D4 correction for dispersion forces. DFT starts from a learned potential's guess (PET-MAD or PET-OMat) where that lies near the starting structure, and from the starting structure too where the guess goes far. A few collinear magnetic orders are tried wherever a moment survives, and the relaxation keeps the starting symmetry unless such an order lowers it. All this is at 0 K, for perfectly ordered crystals, without zero-point energy, spin–orbit coupling or a Hubbard U. D4 adds an attraction between pairs of atoms, whose strength goes by their elements, their numbers of neighbours and their estimated charges, and a term for triples. For many elements the pairs' strength can change abruptly with the number of neighbours, which put steps of up to 40 meV per atom in the energies of their measured crystals as we scaled the cells. Such steps turned up with Be, Na, Mg, K, Ca, Cr, Mn, Fe, Co, Ni, Rb, Sr, Tc, Ru, Pd, In, Sn, Cs, Ba, Eu, Re, Os, Tl and Pb, though seldom with some of them. Smaller ones, of up to about 7 meV per atom, also turned up with some of the other elements, most often Mo and W.", "caveats": ["Spin–orbit coupling, which is left out, may narrow this gap. In our tests on 207 iodides, pooled over methods from PBE and r²SCAN to hybrids and G₀W₀, it took 0.2 eV off the gap in the median, and up to 0.5."]}, "structure": {"cell": {"a": 7.121, "b": 7.711, "c": 10.455, "alpha": 109.03, "beta": 91.03, "gamma": 116.19}, "sites": [["Nb", "2i", 0.106, 0.2221, 0.2231], ["I", "2i", 0.0761, 0.8148, 0.5613], ["I", "2i", 0.1255, 0.614, 0.8499], ["I", "2i", 0.2437, 0.1867, 0.955], ["I", "2i", 0.3134, 0.0071, 0.2509], ["I", "2i", 0.4554, 0.5871, 0.3343]], "relaxed_in": "r²SCAN+D4", "starting_structure": "a measured one from the Crystallography Open Database", "before_relaxation": {"space_group": "P-1", "cell": {"a": 6.977, "b": 7.591, "c": 10.322, "alpha": 109.07, "beta": 90.93, "gamma": 116.17}, "sites": [["Nb", "2i", 0.1066, 0.2243, 0.2242], ["I", "2i", 0.0781, 0.8134, 0.5585], ["I", "2i", 0.1271, 0.6116, 0.8508], ["I", "2i", 0.2483, 0.1893, 0.9545], ["I", "2i", 0.3154, 0.0051, 0.2512], ["I", "2i", 0.4618, 0.5921, 0.3364]]}}, "values": {"volume_Å3_per_atom": 39.84, "density_g_per_cm3": 5.05, "formation_energy_eV_per_atom": -0.539, "band_gap_eV": 0.94, "least_direct_gap_eV": 1.05, "magnetic_order": "none"}, "measured": ["Measured at an unlisted temperature: a = 6.977 Å, b = 7.591 Å, c = 10.322 Å, α = 109.07°, β = 90.93° and γ = 116.17° (Zeitschrift für Naturforschung B 35, 12, 1980; COD 7221145). The relaxed volume is 5.0% larger. In the measured cell, the relaxed fractional coordinates put every atom within 0.05 Å of its measured place."], "notes_on_the_results": {"notes": ["Relaxed NbI₅: space group P-1, 12 atoms in the primitive cell, 39.84 Å³ per atom, 5.05 g/cm³", "Neighbours: Nb has 6 I at 2.65 to 2.95 Å [NbI₆ octahedron, uneven bonds, angles 80 to 102°]. I1 has 1 Nb at 2.65 Å. I2 has 1 Nb at 2.71 Å. I3 has 2 Nb at 2.95 Å (100° apart). I4 has 1 Nb at 2.73 Å. I5 has 1 Nb at 2.65 Å.", "The strongest bonds, judged by their lengths, form separate Nb₂I₁₀ groups, and the shortest contact between those is I–I at 4.01 Å.", "Formation energy: −0.539 eV per atom, from bcc Nb (space group Im-3m) and solid I₂ (space group Cmce).", "Magnetism: no moments survive from a start with parallel spins.", "Band gap (r²SCAN+D4): 0.94 eV, indirect, from a point near k = (−0.12, 0.09, 0.01) to a point near k = (0.33, 0.14, −0.33). The least direct gap is 1.05 eV, at a point near k = (0.05, −0.03, 0.05). Spin–orbit coupling, which is left out, may narrow this gap. In our tests on 207 iodides, pooled over methods from PBE and r²SCAN to hybrids and G₀W₀, it took 0.2 eV off the gap in the median, and up to 0.5. Here k is in the reciprocal axes of the conventional cell."]}, "run_times": {"this_calculation": ["r²SCAN+D4 single point (12 atoms, 24 k-points, spin-polarised): 22 s on 4 vCPUs (AMD EPYC).", "r²SCAN+D4 single point (12 atoms, 96 k-points): 10 s on 16 vCPUs (AMD EPYC).", "r²SCAN+D4 relaxation, 3 runs (12 atoms): from 10 s (24 k-points, 6 steps) to 14 s (48 k-points, 5 steps) on 16 vCPUs, summing to 37 s.", "r²SCAN+D4 single point with band energies, 4 runs (12 atoms, 60 k-points): from 7 s (bands at 30 k-points) to 19 s (bands at 190 k-points) on 16 vCPUs (AMD EPYC), summing to 45 s.", "Together these used 26 vCPU-minutes."]}}